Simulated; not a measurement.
{"formula": "Cs3Y3PuSe8", "space_group": "R-3m", "property": "relaxed structure and formation energy", "method": {"name": "r²SCAN+rVV10", "program": "dft", "known_error": "On compounds of Pa to Cm in our tests, with or without rVV10, it missed over 50 measured formation enthalpies by 0.07 to 0.08 eV per atom and 147 volumes by 2.2% on average."}, "notes": ["A learned potential took the relaxation's first steps, and DFT finished it. No distortion of lower symmetry was looked for, except any that an order of spins or orbitals brings, so the crystal may be unstable against one.", "The values with spin–orbit coupling rest on a further run, with no atom moved and the spins started along c. All the others leave it out. With Pa to Cm we haven't tested the coupling's effect on the formation energy against measurement, and it can differ much between functionals and between programs.", "The hull is built from a list of measured and predicted phases of these elements, in the same method. Most of those were relaxed by a learned potential and then loosely by DFT, which in a few left the potential's cell as it was.", "In our tests the cohesive energies of 22 transition metals missed by 0.4 eV per atom on average, and a compound carries its elements' errors in proportion.", "In our tests the cohesive energies of Th to Cm missed by up to 1 eV per atom.", "The density takes Pu's mass number as 244.", "A label such as Se1 counts that element's sites, in the structure's order.", "The formation energy is relative to bcc Cs, hcp Y (ferromagnetic in r²SCAN+rVV10, unlike the real metal; the moments lower that metal by about 40 meV per Y atom), distorted δ-Pu (not its usual form, antiferromagnetic in r²SCAN+rVV10, unlike the real metal) and trigonal Se.", "Our list of phases has no other structure of this formula, so none was compared.", "A partly filled 5f shell has several states in r²SCAN, and a calculation can end in one that is up to 0.1 eV per atom above the lowest, with another gap and another ranking of the magnetic orders.", "The moments on plutonium are the spins alone, without the orbital moment, which opposes the spin and is usually as large or larger. The real moments on plutonium, and their order, may be quite different, or they may vanish. With five 5f electrons plutonium's real moment is about 1 μB at most, and with six it is zero, so a larger spin here doesn't mean a larger real moment.", "Plutonium has no stable isotope, so this crystal is radioactive.", "r²SCAN+rVV10 can choose the wrong magnetic order, or give one to a crystal that really has none."], "caution": "Some of these results are doubtful; see the notes after them.", "structure": {"cell": {"a": 8.37, "c": 25.184}, "sites": [["Cs", "9d", 0.5, 0, 0.5], ["Y", "9e", 0.5, 0, 0], ["Pu", "3a", 0, 0, 0], ["Se", "6c", 0, 0, 0.2713], ["Se", "18h", 0.1654, 0.8346, 0.0607]], "relaxed_in": "r²SCAN+rVV10", "before_relaxation": {"source": "a calculated one from the Alexandria database", "space_group": "R-3m", "cell": {"a": 8.434, "c": 25.591}, "sites": [["Cs", "9d", 0.5, 0, 0.5], ["Y", "9e", 0.5, 0, 0], ["Pu", "3a", 0, 0, 0], ["Se", "6c", 0, 0, 0.2718], ["Se", "18h", 0.1645, 0.8355, 0.0605]]}}, "values": {"formation_energy_eV_per_atom": -1.944, "energy_above_hull_meV_per_atom": 24, "cohesive_energy_eV_per_atom": 4.66, "band_gap_eV": 0.47, "gap_is_direct": false, "least_direct_gap_eV": 0.65, "density_g_per_cm3": 5.02, "volume_Å3_per_atom": 33.96, "magnetic_order": "antiferromagnetic", "kind_of_order_is_decided_in_this_method": false, "net_moment_μB_per_formula_unit": 0.0, "formation_energy_with_spin_orbit_eV_per_atom": -1.955, "band_gap_with_spin_orbit_eV": 0.71, "dimensions_of_bonding": 3, "is_polar": false, "nearest_neighbours_Å": {"Pu–Se": 2.84, "Y–Se": 2.87, "Cs–Se": 3.58}, "neighbours": {"Cs": "6 Se (2 at 3.58 and 4 at 3.59 Å)", "Y": "6 Se (4 at 2.87 and 2 at 2.88 Å) [YSe₆ octahedron, angles 85 to 95°]", "Pu": "6 Se at 2.84 Å [PuSe₆ octahedron, angles 86 to 94°]", "Se1": "3 Y at 2.88 Å and 3 Cs at 3.58 Å", "Se2": "1 Pu at 2.84 Å, 2 Y at 2.87 Å and 2 Cs at 3.59 Å"}, "lowest_mixture_of_other_formulas": [{"formula": "CsYSe2", "space_group": "R-3m", "share_of_atoms": 0.8, "formation_energy_eV_per_atom": -2.045, "structure_is_by_analogy": true}, {"formula": "PuSe2", "space_group": "P2_1/c", "share_of_atoms": 0.2, "formation_energy_eV_per_atom": -1.658, "structure_is_by_analogy": true}], "energy_above_that_mixture_meV_per_atom": 24}, "notes_on_the_results": {"notes": ["Through its 6 Se, Y shares edges with 4 Y and 2 Pu. Through its 6 Se, Pu shares edges with 6 Y. That count leaves out Cs.", "The magnetic order is undecided, since the lowest states are too close to rank with confidence.", "Its gap is called direct or indirect in the zone of the magnetic cell, which is twice as large as the crystal's primitive cell and folds its bands. r²SCAN puts the filled 5f levels of plutonium too high and the empty ones too low, so the real gap may be much wider than r²SCAN's.", "Its band edges weren't searched for again with spin–orbit coupling, so its gap with that may be too wide."]}, "run_times": {"relaxation_and_ground_state": ["The learned potential PET-OMat, first guess at the structure, which DFT may not use (15 atoms): 8 s on 4 vCPUs (AMD EPYC).", "r²SCAN+rVV10 single point (15 atoms, 25 k-points, spin-polarised): 11 min on 4 vCPUs (Intel Xeon).", "r²SCAN+rVV10 single point, 9 runs (spin-polarised): from 38 s (15 atoms, 50 k-points, light settings) to 5.3 min (30 atoms, 32 k-points, light settings) on 16 vCPUs, summing to 16 min.", "r²SCAN+rVV10 relaxation (15 atoms, 50 k-points, spin-polarised, 5 steps): 2.1 min on 16 vCPUs (Intel Xeon).", "r²SCAN+rVV10 single point with band energies, 4 runs (30 atoms, spin-polarised): from 1.7 min (16 k-points, bands at 10 k-points) to 4.5 min (49 k-points, bands at 40 k-points) on 16 vCPUs (Intel Xeon), summing to 12 min.", "r²SCAN+rVV10+SOC single point with band energies (30 atoms, 16 k-points, bands at 10 k-points): 11 min on 16 vCPUs (AMD EPYC).", "Together these used 12 vCPU-hours."]}}